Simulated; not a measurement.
{"formula": "GeSe", "space_group": "Pnma", "property": "a dopant's or impurity's charge states, levels and formation energy", "of": {"defect": "interstitial Na"}, "series": ["Guests between the atoms in GeSe (Pnma)", "Na between the atoms in different crystals"], "results": {"r²SCAN+rVV10": {"method": {"name": "r²SCAN+rVV10 supercell at one k-point, searched from several starting structures in PBEsol, corrected for its size, and set against HSE06's band edges", "program": "VASP 6.6.1 for the supercells and the alignment of the band edges, and our DFT code for the host's permittivities, gap in HSE06 and competing phases, with our own scripts for the search, the relaxations and the size correction", "known_error": "As it's run here, against 10 measured levels of interstitials (all in Si or Ge), this method was 0.08 eV off on average, or 7% of the gap (18% at worst), where guessing mid-gap is 27% off. Any that it didn't find in the gap (2) count as at its edge. That passed our mark. The tests of the method as it's run here weren't blind: the calculation, and our rules for which values count, were refined after results on those cases had been seen, though nothing was fitted to them. Formation energies were checked only for 8 interstitial 3d metals in Si, and were 0.43 eV (16%) from measured ones on average, and mostly too low.", "formation_energies": "They are VASP's, and aren't shifted to our DFT code's, since no repeat in that code gave one. Only one of the host's elements is set by our DFT code's formation energy of the host. VASP's PAW files here are lighter, and on 247 binary compounds such files' formation energies differed from our DFT code's by 2% on average, but by up to 0.6 eV an ion in oxides."}, "values": {"stable_charges": null, "transition_levels": null, "formation_energy_with_fermi_level_at_valence_band_top_eV": null, "formation_energy_with_fermi_level_in_mid_gap_eV": null}}, "HSE06": {"method": {"name": "HSE06 supercell at one k-point, with the atoms relaxed from where r²SCAN+rVV10 left them after a search in PBEsol, and corrected for its size", "program": "Our DFT code, after the semilocal runs in VASP 6.6.1, with our own scripts for the search, the relaxations and the size correction", "known_error": "As it's run here, against 9 measured levels of interstitials (all in Si or Ge), this method was 0.13 eV off on average, or 12% of the gap (28% at worst), where guessing mid-gap is 26% off. Any that it didn't find in the gap (2) count as at its edge. That missed our pass mark, since it lacked over a fifth of the levels. It gave no value for 1 more. The tests of the method as it's run here weren't blind: the calculation, and our rules for which values count, were refined after results on those cases had been seen, though nothing was fitted to them."}, "values": {"stable_charges": null, "transition_levels": null}}, "DD-RSH-CAM": {"method": {"name": "DD-RSH-CAM supercell at one k-point, with the atoms relaxed from where r²SCAN+rVV10 left them after a search in PBEsol, and corrected for its size", "program": "Our DFT code, after the semilocal runs in VASP 6.6.1, with our own scripts for the search, the relaxations and the size correction", "known_error": "As it's run here, against 9 measured levels of interstitials (all in Si or Ge), this method was 0.23 eV off on average, or 20% of the gap (54% at worst), and mostly too high, where guessing mid-gap is 26% off. Any that it didn't find in the gap (2) count as at its edge. That missed our pass mark, since it lacked over a fifth of the levels. It gave no value for 1 more. The tests of the method as it's run here weren't blind: the calculation, and our rules for which values count, were refined after results on those cases had been seen, though nothing was fitted to them."}, "values": {"stable_charges": null, "transition_levels": null}}}, "explaining_quantities": {"about": "These are for the first supercell, and the charges that came out stable, except those whose energy is only an estimate. Each functional relaxes from the last one's structure, and stops once it's predicted to gain under 8 meV more (16 in r²SCAN, after its first step), so distances may be a few hundredths of an Å off its own minimum, or still the last one's. One k-point can split bonds that should be equal, by as much as 6% for a soft centre in a narrow gap, and so a splitting of that size doesn't show a real distortion. A guest's move off its site may be false too. Orbitals are Kohn–Sham ones at the supercell's one k-point, which misses the band edges, and count from that functional's own valence-band top with no correction for the cell's charge, so they aren't transition levels. The nearest atoms needn't all be bonded.", "host_band_edges_on_r²SCAN+rVV10's_structure_with_the_mean_potentials_aligned": {"r²SCAN+rVV10": {"valence_band_top_eV": 0.0, "conduction_band_bottom_eV": 1.02}, "HSE06": {"valence_band_top_eV": -0.15, "conduction_band_bottom_eV": 1.21}}, "r²SCAN+rVV10": {"moments_and_shares": "within VASP's atomic spheres", "by_charge": {"+1": {"is_settled": false, "nearest_atoms_Å": {"Se": [2.67, 2.69], "Ge": [2.73, 2.92, 2.96, 2.97]}, "largest_move_of_a_host_atom_Å": 0.62, "the_cell's_moment_μB": 0, "highest_filled_orbital": {"eV": -0.19, "percent_on_the_guest": 0}, "lowest_empty_orbital": {"eV": 1.35, "percent_on_the_guest": 0}}}}, "HSE06": {"moments_and_shares": "Hirshfeld's and Voronoi's, in our DFT code", "by_charge": {"+1": {"is_settled": false, "nearest_atoms_Å": {"Se": [2.69, 2.7], "Ge": [2.73, 2.93, 2.98, 2.99]}, "largest_move_of_a_host_atom_Å": 0.59, "the_cell's_moment_μB": 0, "highest_filled_orbital": {"eV": -0.19, "percent_on_the_guest": 0}, "lowest_empty_orbital": {"eV": 1.71, "percent_on_the_guest": 1}}, "-1": {"is_settled": false, "nearest_atoms_Å": {"Se": [2.73, 2.74, 3.09], "Ge": [2.78, 2.91, 3.26, 3.28]}, "largest_move_of_a_host_atom_Å": 1.44, "the_cell's_moment_μB": 0, "highest_filled_orbital": {"eV": 0.75, "percent_on_the_guest": 2}, "lowest_empty_orbital": {"eV": 1.69, "percent_on_the_guest": 0}}}}, "DD-RSH-CAM": {"moments_and_shares": "Hirshfeld's and Voronoi's, in our DFT code", "by_charge": {"+1": {"is_settled": false, "nearest_atoms_Å": {"Se": [2.69, 2.7], "Ge": [2.74, 2.93, 2.98, 2.99]}, "largest_move_of_a_host_atom_Å": 0.59, "the_cell's_moment_μB": 0, "highest_filled_orbital": {"eV": -0.18, "percent_on_the_guest": 0}, "lowest_empty_orbital": {"eV": 1.66, "percent_on_the_guest": 1}}}}}, "structure": {"host": {"relaxed_in": "r²SCAN+rVV10", "relaxed_by": "our DFT code", "cell": {"a": 10.967, "b": 3.797, "c": 4.549}, "sites": [["Ge", "4c", 0.1245, 0.25, 0.1161], ["Se", "4c", 0.3517, 0.25, 0.9891]], "starting_structure": "a measured one from the Crystallography Open Database"}, "defect_in_r²SCAN+rVV10": {"supercell_vectors_Å": [[0.0, -3.797, -9.098], [0.0, -11.391, 0.0], [-10.967, 0.0, -4.549]], "the_16_nearest_atoms_from_the_guest_by_charge_Å": {"+1, not settled": [["Se", 2.55, -0.04, -0.51], ["Se", -1.64, -1.9, -0.92], ["Se", -1.6, 1.96, -0.89], ["Ge", -1.21, 0.06, 2.44], ["Ge", 1.94, 1.86, 1.15], ["Ge", 1.91, -1.96, 1.12], ["Ge", -1.35, 0.04, -2.65], ["Se", -3.6, 0.01, 1.59], ["Ge", 1.6, 1.83, -3.44], ["Ge", 1.65, -1.95, -3.43], ["Se", 2.04, 3.75, -0.55], ["Se", 2.07, -3.83, -0.56], ["Se", 1.92, -0.03, 3.96], ["Ge", -4.01, 1.9, -0.1], ["Ge", -0.99, -3.73, 2.19], ["Ge", -4.02, -1.92, -0.07]]}}}, "notes": {"on all the methods": ["Charges from +1 to −1 were calculated, in a supercell of 48 atoms whose images lie 9.9 Å apart. There, at one mean-value k-point, away from Γ, VASP relaxed eleven defect structures with PBEsol, and then, with r²SCAN+rVV10, the best at each charge that the defect held. A relaxation stops, often at its first step in the second functional, once it is predicted to gain under 4 meV more in the first or 8 meV in the second (16 after its first step), and that gain is counted. One that runs out of steps may have up to 50 meV left. The size correction (after Kumagai and Oba) uses a static permittivity of 17 to 22 by axis.", "Only its likeliest places were calculated, so a lower one may have been missed.", "A guest that takes a host atom's site, and leaves that atom between the others, can count as this defect too, but the search often misses such forms. The values aren't compared with those of the two as separate defects, which may cost less.", "Only the nearest neighbours are listed, so longer bonds may be left out.", "Every value leaves out spin–orbit coupling, which in r²SCAN+rVV10 narrows the host's gap by 0.02 eV (2%).", "The host was relaxed with its symmetry kept. On a coarser k-mesh that both codes took, VASP's gap with the supercell's PAW files differs from our DFT code's in HSE06 by −0.004 eV (−0.3%), and in DD-RSH-CAM by +0.037 eV (+2.8%).", "DD-RSH-CAM's share of exact exchange comes from the electronic permittivity in r²SCAN, and wasn't made self-consistent. Fitted to the screening in the random-phase approximation on r²SCAN's bands, its inverse range is 1.23 Å⁻¹.", "The search can miss a lower structure. In the quickest 59 settled defects of a random sample, twelve further random starting structures at each charge that they held lowered the least energy at some Fermi level by over 0.1 eV in 8, in r²SCAN's first supercell, and by up to 1.3 eV (26% of that gap). This record's search had no such random structures.", "These energies are the first supercell's alone, at one k-point. ", "To scale any error here, 0.1 eV is 7.4% of this crystal's gap in HSE06. The tests and other runs of ours that the methods' notes cite mostly used earlier builds of the programs."], "on r²SCAN+rVV10": ["The band edges are HSE06's, by our DFT code, 1.4 eV apart, with the top placed by VASP. Aligned by the mean electrostatic potential, HSE06's valence-band top lies 0.15 eV below r²SCAN+rVV10's, and its conduction-band bottom 0.19 eV above r²SCAN+rVV10's, whose gap is 1.02 eV with the supercell's settings. Unless it is said below, a deep level stays put while those edges move, so its depth changes by that edge's shift.", "The defect's levels aren't settled, since at a charge of −1 a rearrangement reached the far half of the cell. Started from the same rearrangement, the perfect supercell gains nothing that matters in PBEsol, so the rearrangement is the defect's own, and reaches too far for this cell.", "The study goes on without counting those runs of the defect, so none of the numbers below is settled. As the Fermi level rises through the gap, the defect's charge goes from +1 to 0. (+1/0) is shallow: no deeper state of its electron was found, and a hydrogen-like model with a calculated band mass of 0.26 free-electron masses binds it by roughly 0.01 eV.", "Formation energy, not settled: 2.06 eV with the Fermi level in mid-gap (1.38 eV at the valence-band top and 2.73 eV at the conduction-band bottom), under the conditions of growth that favour the defect most, with a chemical potential, counted from the element at 0 K, of −2.10 eV for Na, in equilibrium with solid GeSe₂ from the Materials Project and solid NaGeSe₂ (structure by analogy). These energies put the crystal 12 meV per atom above its competing phases of other formulas, which is within the functional's error, so it is taken as level with them, which narrows the chemical potentials' range or fixes them.", "At a charge of −1 at least one starting structure didn't settle, or moved atoms too far out for this cell, and is left out.", "These further numbers aren't settled. Another state at a charge of −1 isn't counted, since a rearrangement reached the far half of the cell. If it is counted, then by r²SCAN+rVV10's own states, at +1, 0 and −1, (+1/−1) lies 0.21 eV below the conduction-band bottom.", "The chemical potentials rest on energies at 0 K in r²SCAN+rVV10, by our DFT code, of the elements, the host and any competing phases, each relaxed within its symmetry and searched for lower magnetic states in small cells. Those phases were picked from lists of known and predicted crystals by earlier calculations and learned potentials' estimates, so one may have been missed. Unmeasured cells that seem to be only the host with a little of the guest weren't counted.", "The potentials depend on a compound of which our lists have no measured structure. If it isn't really so stable, the defect would usually cost less."], "on HSE06": ["The defect's levels aren't settled, since at a charge of −1 a rearrangement reached the far half of the cell. Started from the same rearrangement, the perfect supercell gains nothing that matters in PBEsol, so the rearrangement is the defect's own, and reaches too far for this cell. The study goes on without counting those runs of the defect, so none of the numbers below is settled.", "Our DFT code then relaxed the perfect cell and four of the defect's structures in HSE06, on the same lattice but without dispersion forces. The perfect cell's atoms moved by up to 0.02 Å, which gained 0.01 eV, and the defect's structures were given the same moves beforehand. The valence-band top and the gap of 1.37 eV are HSE06's by our DFT code for the crystal's own cell, whose atoms were relaxed likewise, but on a k-mesh and with its symmetry kept. That widened the gap by 0.01 eV.", "At each structure's end our DFT code searched for a lower electronic state, with the net spin free. The atoms were held in that search, so it can miss a state that is lower only once they have moved. For the states that count it found none more than 0.03 eV lower.", "As the Fermi level rises through the gap, the defect's charge goes from +1 to −1. (+1/−1) lies 1.35 eV above the valence-band top and 0.02 eV below the conduction-band bottom. It takes more than one electron at once, but there the charge 0 lies 0.01 eV higher by a hydrogen-like estimate, so near that a negative U isn't shown.", "Counting from the valence-band top, the study from r²SCAN+rVV10's energies, in HSE06's gap of 1.36 eV on r²SCAN's structure, has (+1/0) shallow, about 0.01 eV from the conduction-band bottom by a hydrogen-like model.", "The defect's own relaxation in HSE06 gained 0.02 eV at +1, 0.02 eV at 0 and 0.05 eV at −1.", "At a charge of −1 at least one starting structure didn't settle, or moved atoms too far out for this cell, and is left out. At a charge of −1 the defect has more electrons than its kind usually holds. The extra electrons may be trapped on the host's atoms beside it, and no run shows whether they would be lower if trapped far away.", "These further numbers aren't settled. Another state at a charge of −1 isn't counted, since a rearrangement reached the far half of the cell before the hybrid's own relaxation. If it is counted, then by HSE06's own states, at +1, 0 and −1, (+1/−1) lies 0.17 eV below the conduction-band bottom."], "on DD-RSH-CAM": ["The defect's levels aren't settled, since at a charge of −1 a rearrangement reached the far half of the cell. Started from the same rearrangement, the perfect supercell gains nothing that matters in PBEsol, so the rearrangement is the defect's own, and reaches too far for this cell. The study goes on without counting those runs of the defect, so none of the numbers below is settled.", "Our DFT code then relaxed the perfect cell and four of the defect's structures in DD-RSH-CAM, on the same lattice but without dispersion forces. The perfect cell's atoms moved by up to 0.02 Å, which gained 0.01 eV, and the defect's structures were given the same moves beforehand. The valence-band top and the gap of 1.31 eV are DD-RSH-CAM's by our DFT code for the crystal's own cell, whose atoms were relaxed likewise, but on a k-mesh and with its symmetry kept. That hardly changed the gap. DD-RSH-CAM's share of exact exchange falls from 100% at short range to 8% at long range, which is the inverse of the crystal's electronic permittivity, and is half way between at 0.4 Å.", "At each structure's end our DFT code searched for a lower electronic state, with the net spin free. The atoms were held in that search, so it can miss a state that is lower only once they have moved. For the states that count it found none more than 0.03 eV lower.", "As the Fermi level rises through the gap, the defect's charge goes from +1 to 0. (+1/0) is shallow: no deeper state of its electron was found, and a hydrogen-like model with a calculated band mass of 0.26 free-electron masses binds it by roughly 0.01 eV.", "Counting from the valence-band top, the study from r²SCAN+rVV10's energies, in HSE06's gap of 1.4 eV, has (+1/0) shallow, about 0.01 eV from the conduction-band bottom by a hydrogen-like model.", "The defect's own relaxation in DD-RSH-CAM gained 0.02 eV at +1, 0.02 eV at 0 and 0.04 eV at −1.", "At a charge of −1 at least one starting structure didn't settle, or moved atoms too far out for this cell, and is left out.", "These further numbers aren't settled. Another state at a charge of −1 isn't counted, since a rearrangement reached the far half of the cell before the hybrid's own relaxation. If it is counted, then by DD-RSH-CAM's own states, at +1, 0 and −1, (+1/−1) lies 0.14 eV below the conduction-band bottom."]}, "run_times": ["HSE06 single point, with a search for lower states, in our DFT code (48 atoms): 161 s on 8 vCPUs (AMD EPYC).", "HSE06 relaxation, with a search for lower states, in our DFT code, 5 runs (48 to 49 atoms): 147 to 663 s each on 8 vCPUs (AMD EPYC, Intel Xeon).", "HSE06 band edges of the host in our DFT code (8 atoms): 8 s on 16 vCPUs (AMD EPYC).", "HSE06 relaxation of the host's own cell in our DFT code (8 atoms): 38 s on 8 vCPUs (Intel Xeon).", "HSE06 band edges of the host in our DFT code (8 atoms): 20 s on 8 vCPUs (AMD EPYC).", "DD-RSH-CAM single point, with a search for lower states, in our DFT code (48 atoms): 180 s on 8 vCPUs (AMD EPYC).", "DD-RSH-CAM relaxation, with a search for lower states, in our DFT code, 5 runs (48 to 49 atoms): 330 to 1,479 s each on 8 vCPUs (Intel Xeon).", "DD-RSH-CAM band edges of the host in our DFT code (8 atoms): 10 s on 16 vCPUs (AMD EPYC).", "DD-RSH-CAM relaxation of the host's own cell in our DFT code (8 atoms): 96 s on 8 vCPUs (Intel Xeon).", "DD-RSH-CAM band edges of the host in our DFT code (8 atoms): 53 s on 8 vCPUs (Intel Xeon)."]}